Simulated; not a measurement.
{"formula": "TiAu2", "space_group": "I4/mmm", "property": "relaxed structure and ground state", "method": {"name": "B3LYP", "program": "dft", "in_general": "The crystal is relaxed with density functional theory in a plane-wave PAW code, using B3LYP, a hybrid functional that was fitted to molecules, with a fifth of exact exchange, with spin. DFT starts from a learned potential's guess (PET-MAD or PET-OMat) where that lies near the starting structure, and from the starting structure too where the guess goes far. A few collinear magnetic orders are tried wherever a moment survives, and the relaxation keeps the starting symmetry unless such an order lowers it. All this is at 0 K, for perfectly ordered crystals, without zero-point energy, spin–orbit coupling, a Hubbard U or long-range dispersion forces. Here r²SCAN relaxes each crystal first and searches its magnetic orders. B3LYP then relaxes it again on a coarser k-mesh, and its energy is corrected to the usual mesh by the change that r²SCAN shows between the two. In HSE06, where we tested it, that leaves an error of about 2 meV per atom in an insulator, and up to 20 in a metal. Where both functionals give a crystal no moments and a gap of over 0.15 eV, and r²SCAN shows that the coarser mesh displaces its structure, that is corrected in the same way.", "caveats": ["In a magnetic alloy or element, B3LYP has several states of the d orbitals, and one of lower symmetry may lie below this one. In our tests in HSE06 one did in four of eight such metals, by 0.04 to 0.21 eV per atom."]}, "notes": ["B3LYP began from r²SCAN's result, and ran on a coarser k-mesh. Its energy is corrected to the usual mesh by the change that r²SCAN shows between the two, which in a metal leaves it uncertain by 5 to 20 meV per atom."], "structure": {"cell": {"a": 3.507, "c": 8.754}, "sites": [["Ti", "2a", 0, 0, 0], ["Au", "4e", 0, 0, 0.3369]], "relaxed_in": "B3LYP", "starting_structure": "a calculated one from the Materials Project", "before_relaxation": {"space_group": "I4/mmm", "cell": {"a": 3.437, "c": 8.579}, "sites": [["Ti", "2a", 0, 0, 0], ["Au", "4e", 0, 0, 0.3356]]}}, "values": {"volume_Å3_per_atom": 17.94, "density_g_per_cm3": 13.63, "band_gap_eV": 0.0, "magnetic_order": "antiferromagnetic", "net_spin_moment_μB_per_formula_unit": 0.0, "largest_atomic_spin_moment_μB": 0.92}, "notes_on_the_results": {"notes": ["Relaxed TiAu₂: space group I4/mmm, 3 atoms in the primitive cell, 17.94 Å³ per atom, 13.63 g/cm³", "Neighbours: Ti has 10 Au (8 at 2.86 and 2 at 2.95 Å). Au has 5 Au (1 at 2.86 and 4 at 2.91 Å) and 5 Ti (4 at 2.86 and 1 at 2.95 Å). The shortest Ti–Ti distance is 3.51 Å.", "Formation energy: −0.454 eV per atom, from hcp Ti (space group P6_3/mmc) and fcc Au (space group Fm-3m).", "Magnetism: antiferromagnetic, with no net moment. Spins are parallel out to 4.96 Å, and opposed in all of the Ti–Ti pairs at 5.03 Å and in none at 7.01 Å. The spins form alternating (001) layers, 4.4 Å apart. The moments within atomic spheres, whose radii are about 0.4 of each atom's shortest bond and so grow with it, are Ti ±0.92 μB. This order is the lowest that a search in r²SCAN found from six collinear starts. In r²SCAN itself, the best order with opposed spins lies 18.0 meV per Ti below parallel spins.", "A second start, with a U on the open shells, didn't converge in at least one of the states that were compared. So a lower state may have been missed, which can lie 0.2 eV per atom below this one. In a magnetic alloy or element, B3LYP has several states of the d orbitals, and one of lower symmetry may lie below this one. In our tests in HSE06 one did in four of eight such metals, by 0.04 to 0.21 eV per atom.", "r²SCAN had relaxed the crystal to 16.87 Å³ per atom.", "Band gap (B3LYP): none, so it is a metal."]}, "run_times": {"this_calculation": ["r²SCAN single point, 12 runs: from 3 s (3 atoms, 200 k-points, spin-polarised) to 13 s (3 atoms, 4,000 k-points, spin-polarised) on 4 vCPUs (AMD EPYC), summing to 88 s.", "r²SCAN single point, 2 runs (spin-polarised): 11 s (12 atoms, 256 k-points, light settings) and 12 s (6 atoms, 2,000 k-points) on 16 vCPUs.", "r²SCAN relaxation (3 atoms, 864 k-points, spin-polarised, 6 steps): 8 s on 4 vCPUs (AMD EPYC).", "r²SCAN relaxation (3 atoms, 4,000 k-points, spin-polarised, 6 steps): 19 s on 16 vCPUs (Intel Xeon).", "r²SCAN single point (6 atoms, 300 k-points, spin-polarised, light settings): 15 s on 4 vCPUs (AMD EPYC).", "B3LYP single point, 3 runs (spin-polarised): from 2.4 min (3 atoms, 576 k-points) to 4.8 min (6 atoms, 288 k-points) on 16 vCPUs (AMD EPYC), summing to 11 min.", "B3LYP single point, with its SCF unconverged, 2 runs (6 atoms, 288 k-points, spin-polarised): 43 to 80 s each on 16 vCPUs (AMD EPYC).", "B3LYP relaxation, 2 runs (spin-polarised): 14 min (6 atoms, 288 k-points, 5 steps) and 16 min (3 atoms, 576 k-points, 7 steps) on 16 vCPUs.", "Together these used 12 vCPU-hours."]}}